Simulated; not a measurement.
{"formula": "BeSe", "space_group": "P6_3/mmc", "property": "band gap under pressure", "method": {"name": "r²SCAN, from cells of slightly less and more volume with the shape and atoms relaxed, at 0 K", "program": "dft", "known_error": "In our tests of r²SCAN on nine mostly stiff crystals without moments, the gap's dE/d ln V was on average 1.0 eV from the measured one and its dE/dP 7 meV per GPa, though a soft crystal's error per GPa can be many times that."}, "caution": "Some of these results are doubtful; see the notes after them.", "values": {"gap_slope_with_pressure_meV_per_GPa": -9.0, "gap_slope_with_log_volume_eV": 0.83, "least_direct_gap_slope_with_log_volume_eV": -1.7, "hydrostatic_bulk_modulus_GPa": 92.5}, "measured": ["Measured on BeSe (zinc blende (B3), F-43m): bulk modulus 92.2 GPa (powder, 300 K).", "Measured on BeSe (F-43m): bulk modulus 92.2 GPa.", "Measured on BeSe (zincblende, F-43m): bulk modulus 92 GPa."], "structure": {"cell": {"a": 3.514, "c": 5.549}, "sites": [["Be", "2a", 0, 0, 0], ["Se", "2c", "1/3", "2/3", 0.25]], "relaxed_in": "r²SCAN", "starting_structure": "a calculated one from the Open Quantum Materials Database"}, "ground_state": {"method": "r²SCAN", "program": "dft", "energy_above_hull_meV_per_atom": 565, "band_gap_eV": 0.76, "magnetic_order": "none"}, "notes_on_the_results": {"notes": ["With 2% less and more volume (steps of 0.02 in ln V), and the shape and atoms relaxed, the pressure changes by +1.92 and −1.78 GPa, which is a bulk modulus of 92.5 GPa. Each 1% of volume changes a by 0.34% and c by 0.33%.", "The r²SCAN gap changes by −18 meV when squeezed and by +16 meV when stretched, so dE/d ln V is 0.83 eV and dE/dP is −9.0 meV per GPa.", "The least direct gap changes by +34 meV when squeezed and by −34 meV when stretched, so its dE/d ln V is −1.70 eV and its dE/dP is 18.4 meV per GPa.", "A slope of under 1 eV in the volume is within the method's error, so even its sign is unsure.", "The remaining notes are on the crystal's structure and ground state.", "The crystal lies 565 meV per atom above another structure of this formula, one from the Materials Project in space group F-43m.", "At its size, the gap in r²SCAN is typically 20 to 40% too narrow, by our tests, and can be under half the real one."]}, "run_times": {"this_property": ["r²SCAN relaxation in a fixed cell, 5 runs (4 atoms, 847 k-points, 1 step): 6 to 7 s each on 4 vCPUs (AMD EPYC), summing to 33 s.", "r²SCAN single point with band energies, 3 runs (4 atoms, 486 k-points): from 6 s (bands at 62 k-points) to 6 s (bands at 50 k-points) on 4 vCPUs (AMD EPYC), summing to 18 s.", "Together these used 3.4 vCPU-minutes."]}}